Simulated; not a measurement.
{"formula": "Rb3SiS3", "space_group": "C2/m", "property": "Bader charges", "method": {"name": "r²SCAN+rVV10, with Bader's analysis of the density", "program": "our DFT code", "known_error": "In our tests on over 100 crystals, our DFT code's and VASP's mean charges of an element differed by 0.01 e in the median, and by about 0.3 e at most, in perchlorates, where our DFT code's match a calculation with all the electrons."}, "notes": ["A Bader charge is not an oxidation state: in a salt it's usually smaller, and in an alloy it also counts how the atoms share the space.", "Our own script averages the atoms' charges, and gives any maximum of the density on a bond between two like atoms of a non-metal or metalloid to those atoms.", "The remaining notes are on the crystal's structure and ground state.", "The gap in r²SCAN+rVV10 is typically 20 to 30% too narrow, by our tests."], "structure": {"cell": {"a": 8.873, "b": 12.675, "c": 8.246, "beta": 115.83}, "sites": [["Rb", "4e", 0.25, 0.25, 0], ["Rb", "4h", 0, 0.171, 0.5], ["Rb", "4i", 0.2747, 0, 0.314], ["Si", "4i", 0.3873, 0, 0.8503], ["S", "4i", 0.1492, 0, 0.861], ["S", "8j", 0.0933, 0.3616, 0.2894]], "relaxed_in": "r²SCAN+rVV10", "starting_structure": "a calculated one, made by putting other elements into a structure from the Materials Project or the Crystallography Open Database and relaxing it with the learned potential PET-OMat"}, "values": {"mean_charges_e": {"Rb": 0.81, "Si": 1.98, "S": -1.47}, "mean_basin_volumes_Å3": {"Rb": 28.6, "Si": 9.4, "S": 37.4}}, "ground_state": {"method": "r²SCAN+rVV10", "program": "our DFT code", "energy_above_hull_meV_per_atom": 0, "magnetic_order": "none"}, "run_times": {"this_property": ["Our DFT code, r²SCAN+rVV10 single point with Bader charges (14 atoms, 84 k-points): 6 s on 16 vCPUs (AMD EPYC)."]}}